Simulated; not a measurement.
{"formula": "Ti2Ge3Si", "space_group": "C222_1", "property": "vacancy", "of": {"defect": "Ge vacancy", "site": ["Ge", "8c", 0.2443, 0.1661, 0.5032], "charge": 0}, "method": {"name": "r²SCAN supercell, relaxed in a fixed cell", "program": "dft", "known_error": "In 25 pure metals the vacancy's energy was 0.3 eV from the measured one on average and up to 1.1 eV off; no alloy or metallic compound was checked, and of magnetic compounds only two oxides, whose O vacancies were 0.3 and 0.9 eV too high."}, "notes": ["It is in a supercell of 48 atoms that repeats every 9.9 Å.", "An element's sites are numbered in the order in which the structure lists them."], "caution": "Some of these results are doubtful; see the notes after them.", "structure": {"cell": {"a": 4.967, "b": 8.526, "c": 8.701}, "sites": [["Ti", "4a", 0.2468, 0, 0], ["Ti", "4b", 0, 0.2484, 0.25], ["Ge", "4b", 0, 0.5824, 0.25], ["Ge", "8c", 0.2443, 0.1661, 0.5032], ["Si", "4b", 0, 0.9156, 0.25]], "relaxed_in": "r²SCAN", "starting_structure": "an ordered model of a disordered alloy, made by putting other elements into a structure from the Materials Project or the Crystallography Open Database and relaxing it with the learned potential PET-OMat"}, "values": {"formation_energy_with_its_atom_put_in_its_element_eV": 1.64, "the_same_with_no_atom_moved_eV": 1.98, "element_as": "Ge (space group Fd-3m)", "change_of_net_moment_muB": 0.0}, "ground_state": {"method": "r²SCAN", "program": "dft", "energy_above_hull_meV_per_atom": 77, "magnetic_order": "none"}, "notes_on_the_results": {"notes": ["Of the sites that DFT relaxed, the cheapest is Ge2.", "Relaxing moves the nearest atoms: 1 Si by 0.04 Å inwards; 5 Ti by 0.04 Å outwards on average; 4 Ge by 0.12 to 0.29 Å inwards.", "The final run's finer k-points lowered the vacancy's energy by 0.11 eV, which is included. A learned potential (PET-OMat) gave DFT its first guesses, and found no other low minimum by pushing the atoms around this vacancy. Also relaxed: Ge1, 0.13 eV higher (its largest move is Si's 0.19 Å).", "The crystal lies above a mixture that has elemental Ge, so Ge's chemical potential in it may be above the element's, which would raise the energy by as much."]}, "run_times": {"this_property": ["The learned potential PET-OMat, relaxations of a supercell with a vacancy (47 atoms, 2 defect positions): 21 s on 16 vCPUs (Intel Xeon).", "r²SCAN relaxation in a fixed cell, 3 runs (3×3×3 k-mesh): from 42 s to 49 s (both of those: 47 atoms, 4 steps) on 16 vCPUs (AMD EPYC), summing to 2.3 min.", "r²SCAN single point, 9 runs: from 19 s (12 atoms, 864 k-points) to 3.5 min (47 atoms, 6×6×6 k-mesh) on 16 vCPUs (AMD EPYC), summing to 13 min.", "r²SCAN single point (12 atoms, 108 k-points): 12 s on 4 vCPUs (AMD EPYC).", "Together these used 4.2 vCPU-hours.", "Its runs, timed or not, include those on the perfect crystal, but not any shared ones behind its element's energy."]}}